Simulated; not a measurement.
{"formula": "Ag2CoF6", "space_group": "P2_1/c", "property": "relaxed structure and formation energy", "method": {"name": "r²SCAN+U (U = 2.3 eV on Co)", "program": "dft", "known_error": "On oxides and halides with a U in our tests, it missed measured formation enthalpies by 0.03 eV per atom and volumes by 1% on average. Its competing phases and elements may have used one too. Put on one zero, their energies agreed within 0.13 meV per atom in nine of ten, but about one magnetic run in fifty ended in another state."}, "notes": ["A learned potential took the relaxation's first steps, and DFT finished it. No distortion of lower symmetry was looked for, except any that an order of spins or orbitals brings, so the crystal may be unstable against one.", "The hull is built from a list of measured and predicted phases of these elements, in the same method. Most of those were relaxed by a learned potential and then loosely by DFT, which in a few left the potential's cell as it was.", "The energies of the metals with a U, and of O₂, F₂ and Cl₂, each have a shift that is fitted to measured formation enthalpies.", "In our tests on fluorides of Cr and Co, the method favoured the metal's higher valence by about 0.2 eV per metal atom, which bears on the energy above the hull.", "A label such as F1 counts that element's sites, in the structure's order.", "The formation energy is relative to fcc Ag, Co's fitted energy and F₂'s fitted energy.", "A non-collinear magnetic order, of which none was calculated, may be lower.", "Its gap is called direct or indirect in the zone of the magnetic cell, which is twice as large as the crystal's primitive cell and folds its bands.", "r²SCAN+U can choose the wrong magnetic order, or give one to a crystal that really has none."], "caution": "Some of these results are doubtful; see the notes after them.", "structure": {"cell": {"a": 5.527, "b": 8.492, "c": 6.516, "beta": 123.5}, "sites": [["Ag", "4e", 0.296, 0.1196, 0.7133], ["Co", "2a", 0, 0, 0], ["F", "4e", 0.0866, 0.018, 0.3393], ["F", "4e", 0.2169, 0.6797, 0.5868], ["F", "4e", 0.3404, 0.1244, 0.0758]], "relaxed_in": "r²SCAN+U (U = 2.3 eV on Co)", "before_relaxation": {"source": "a calculated one from the Alexandria database", "space_group": "P2_1/c", "cell": {"a": 5.728, "b": 8.827, "c": 6.593, "beta": 123.6}, "sites": [["Ag", "4e", 0.2946, 0.1145, 0.7157], ["Co", "2a", 0, 0, 0], ["F", "4e", 0.0818, 0.0161, 0.3389], ["F", "4e", 0.2354, 0.665, 0.596], ["F", "4e", 0.3161, 0.1331, 0.0686]]}}, "values": {"formation_energy_eV_per_atom": -1.624, "energy_above_hull_meV_per_atom": 64, "band_gap_eV": 0.38, "gap_is_direct": false, "least_direct_gap_eV": 0.4, "density_g_per_cm3": 5.06, "volume_Å3_per_atom": 14.17, "magnetic_order": "antiferromagnetic", "kind_of_order_is_decided_in_this_method": true, "net_moment_μB_per_formula_unit": 0.0, "dimensions_of_bonding": 3, "is_polar": false, "nearest_neighbours_Å": {"Co–F": 1.83, "Ag–F": 2.22}, "neighbours": {"Ag": "6 F at 2.22 to 2.68 Å [1 more F at 2.94 Å]", "Co": "6 F (2 at 1.83, 2 at 1.97 and 2 at 1.99 Å) [CoF₆ octahedron, angles 86 to 94°]", "F1": "1 Co at 1.99 Å and 2 Ag at 2.22 and 2.27 Å", "F2": "1 Co at 1.83 Å and 1 Ag at 2.31 Å (Co–F–Ag 111°)", "F3": "1 Co at 1.97 Å and 3 Ag (1 at 2.24, 1 at 2.42 and 1 at 2.68 Å)"}, "shortest_distances_of_other_pairs_Å": {"Ag–Co": 3.25, "Ag–Ag": 3.54}, "lowest_mixture_of_other_formulas": [{"formula": "AgCoF4", "space_group": "P2_1/c", "share_of_atoms": 0.667, "formation_energy_eV_per_atom": -1.86, "structure_is_by_analogy": true}, {"formula": "AgF2", "space_group": "Pbca", "share_of_atoms": 0.333, "formation_energy_eV_per_atom": -1.342, "structure_is_from": "the Materials Project"}], "energy_above_that_mixture_meV_per_atom": 64}, "notes_on_the_results": {"notes": ["Through its 6 F, Ag shares edges with 2 Ag and 2 Co, and corners with 4 Ag (Ag–F–Ag 116 to 135°) and 2 Co. Through its 6 F, Co shares edges with 4 Ag, and corners with 4 Ag.", "Another structure of this formula, one built by analogy with a form of Ag₂RhF₆, in space group P4_2/mnm, lies 40 meV per atom below the crystal. That structure has a formation energy of −1.664 eV per atom and 13.9 Å³ per atom, and is listed with 18 atoms in its primitive cell. On its own mesh of k-points, that structure's gap is zero in r²SCAN+U (a full calculation may find another magnetic order, and a gap that differs by about 1 eV).", "Occupations of the d shells' natural orbitals, out of 1 for each spin, with U = 2.3 eV on Co: Co, majority 1.00 × 3, 0.99 × 2 and minority 1.00, 0.32, 0.18, 0.13 × 2.", "The electrons with a U may settle in several states, and this is the lowest that a search found in this cell.", "The crystal has moments on Ag, which has no U, and in our tests on such compounds the gap in r²SCAN+U was typically a third of HSE06's."]}, "run_times": {"relaxation_and_ground_state": ["The learned potential PET-OMat, first guess at the structure, which DFT may not use (18 atoms): 9 s on 4 vCPUs (Intel Xeon).", "r²SCAN+U single point, 6 runs: from 20 s (18 atoms, 90 k-points, light settings) to 41 s (18 atoms, 48 k-points, spin-polarised) on 4 vCPUs (AMD EPYC), summing to 3.1 min.", "r²SCAN+U single point, 19 runs: from 13 s (18 atoms, 90 k-points, spin-polarised, light settings) to 3.2 min (36 atoms, 84 k-points, spin-polarised) on 16 vCPUs, summing to 10 min.", "r²SCAN+U search for the lowest filling of the orbitals, 2 runs (spin-polarised, light settings): 73 s (36 atoms, 6 k-points) and 2.9 min (18 atoms, 12 k-points) on 4 vCPUs (AMD EPYC).", "r²SCAN+U relaxation, 3 runs (18 atoms): from 13 s (168 k-points, 2 steps) to 36 s (72 k-points, spin-polarised, 9 steps) on 16 vCPUs (AMD EPYC), summing to 76 s.", "r²SCAN+U single point with band energies, 2 runs (36 atoms, 72 k-points, spin-polarised): 64 s (bands at 63 k-points) and 85 s (bands at 115 k-points) on 16 vCPUs (AMD EPYC).", "Together these used 4.2 vCPU-hours."]}}